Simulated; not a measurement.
{"formula": "Co2Fe3Sb(PO4)6", "space_group": "P1", "property": "electric field gradients and quadrupole couplings", "method": {"name": "r²SCAN+U (U = 2.3 eV on Co and 2.5 eV on Fe)", "program": "dft", "known_error": "In our tests on 74 crystals, none a known magnet or with a U, 83 quadrupole couplings lay typically 10% from the measured ones, but small ones can be far off, and in four salts with nearly degenerate d orbitals Fe's Mössbauer splittings were mostly 1.6 to 3 times too large."}, "notes": ["The gradients are for atoms at rest. Vzz is the tensor's principal value of largest size. A coupling is the size of eQVzz/h, for the isotope's tabulated quadrupole moment Q (Stone, IAEA, INDC(NDS)-0833, 2021). A site's number counts its element's sites in the structure's order.", "Spin–orbit coupling is left out, which can move the gradients at and beside Sb. In our tests it moved some heavy elements' by next to nothing, and Bi's in Bi₂Se₃ by over half.", "The gradients are those of the magnetic state, whose order, uneven filling of the orbitals or slight distortion can give a site a gradient or an asymmetry that the structure's symmetry forbids. Where it makes a site's atoms differ, the largest is given. An NQR line leaves out the hyperfine field of that order, which would split it.", "The remaining notes are on the crystal's structure and ground state.", "In our tests on oxides, the gap in r²SCAN with a U missed measured ones by 0.5 eV on average, and was about as often too wide as too narrow.", "r²SCAN+U can choose the wrong magnetic order, or give one to a crystal that really has none.", "With a U, an order of the d orbitals can distort a crystal far more than it really does."], "caution": "Some of these results are doubtful; see the notes after them.", "structure": {"cell": {"a": 8.481, "b": 8.482, "c": 8.484, "alpha": 60.72, "beta": 60.64, "gamma": 60.73}, "sites": [["Co", "1a", 0, 0, 0], ["Co", "1a", 0.4979, 0.4946, 0.4921], ["Fe", "1a", 0.144, 0.1443, 0.1446], ["Fe", "1a", 0.3546, 0.3542, 0.3559], ["Fe", "1a", 0.8567, 0.8558, 0.8565], ["Sb", "1a", 0.6425, 0.6425, 0.6432], ["P", "1a", 0.0469, 0.4523, 0.754], ["P", "1a", 0.2473, 0.958, 0.5457], ["P", "1a", 0.4524, 0.7538, 0.0476], ["P", "1a", 0.5463, 0.2469, 0.9591], ["P", "1a", 0.7539, 0.0471, 0.4538], ["P", "1a", 0.9593, 0.5459, 0.2471], ["O", "1a", 0.0579, 0.2557, 0.9101], ["O", "1a", 0.0927, 0.9365, 0.7435], ["O", "1a", 0.1095, 0.5041, 0.321], ["O", "1a", 0.1909, 0.9891, 0.387], ["O", "1a", 0.2381, 0.4434, 0.5887], ["O", "1a", 0.2551, 0.9087, 0.06], ["O", "1a", 0.3213, 0.1083, 0.504], ["O", "1a", 0.3876, 0.1899, 0.9906], ["O", "1a", 0.4145, 0.7543, 0.561], ["O", "1a", 0.444, 0.5885, 0.2391], ["O", "1a", 0.4913, 0.686, 0.8863], ["O", "1a", 0.5044, 0.3209, 0.1094], ["O", "1a", 0.5623, 0.4133, 0.7549], ["O", "1a", 0.5878, 0.2382, 0.446], ["O", "1a", 0.6096, 0.8221, 0.9976], ["O", "1a", 0.6863, 0.8854, 0.4932], ["O", "1a", 0.7443, 0.0924, 0.9376], ["O", "1a", 0.7552, 0.5623, 0.4138], ["O", "1a", 0.8217, 0.9981, 0.6108], ["O", "1a", 0.8851, 0.4914, 0.6868], ["O", "1a", 0.9089, 0.0597, 0.2568], ["O", "1a", 0.9387, 0.7435, 0.0921], ["O", "1a", 0.9899, 0.3874, 0.1907], ["O", "1a", 0.9971, 0.6096, 0.8221]], "relaxed_in": "r²SCAN+U (U = 2.3 eV on Co and 2.5 eV on Fe)", "starting_structure": "a calculated one from the Materials Project"}, "values": {"sites": {"Co1": {"Vzz_1e21_V_per_m2": -7.49, "asymmetry": 0.92, "isotope": "59Co", "quadrupole_coupling_size_MHz": 76.1, "highest_NQR_line_MHz": 14.8}, "Co2": {"Vzz_1e21_V_per_m2": -7.18, "asymmetry": 0.96, "isotope": "59Co", "quadrupole_coupling_size_MHz": 72.9, "highest_NQR_line_MHz": 14.1}, "Fe1": {"Vzz_1e21_V_per_m2": 0.87, "asymmetry": 0.04}, "Fe2": {"Vzz_1e21_V_per_m2": 1.68, "asymmetry": 0.08}, "Fe3": {"Vzz_1e21_V_per_m2": 0.66, "asymmetry": 0.11}, "Sb": {"Vzz_1e21_V_per_m2": 0.2, "asymmetry": 0.6, "Vzz_axis": "at 22° to its shortest bond (to O)", "isotope": "121Sb", "quadrupole_coupling_size_MHz": 2.68, "highest_NQR_line_MHz": 0.757}, "P1": {"Vzz_1e21_V_per_m2": 3.71, "asymmetry": 0.44}, "P2": {"Vzz_1e21_V_per_m2": 3.91, "asymmetry": 0.27}, "P3": {"Vzz_1e21_V_per_m2": 3.66, "asymmetry": 0.52}, "P4": {"Vzz_1e21_V_per_m2": 3.89, "asymmetry": 0.27}, "P5": {"Vzz_1e21_V_per_m2": 3.68, "asymmetry": 0.53}, "P6": {"Vzz_1e21_V_per_m2": 3.91, "asymmetry": 0.26}, "O1": {"Vzz_1e21_V_per_m2": 9.58, "asymmetry": 0.73, "isotope": "17O", "quadrupole_coupling_size_MHz": 5.93, "highest_NQR_line_MHz": 1.64}, "O2": {"Vzz_1e21_V_per_m2": 9.64, "asymmetry": 0.64, "isotope": "17O", "quadrupole_coupling_size_MHz": 5.97, "highest_NQR_line_MHz": 1.67}, "O3": {"Vzz_1e21_V_per_m2": 9.97, "asymmetry": 0.15, "isotope": "17O", "quadrupole_coupling_size_MHz": 6.17, "highest_NQR_line_MHz": 1.84}, "O4": {"Vzz_1e21_V_per_m2": 10.3, "asymmetry": 0.15, "isotope": "17O", "quadrupole_coupling_size_MHz": 6.36, "highest_NQR_line_MHz": 1.9}, "O5": {"Vzz_1e21_V_per_m2": 10.1, "asymmetry": 0.71, "isotope": "17O", "quadrupole_coupling_size_MHz": 6.26, "highest_NQR_line_MHz": 1.74}, "O6": {"Vzz_1e21_V_per_m2": 9.58, "asymmetry": 0.72, "isotope": "17O", "quadrupole_coupling_size_MHz": 5.93, "highest_NQR_line_MHz": 1.64}, "O7": {"Vzz_1e21_V_per_m2": 9.99, "asymmetry": 0.15, "isotope": "17O", "quadrupole_coupling_size_MHz": 6.18, "highest_NQR_line_MHz": 1.85}, "O8": {"Vzz_1e21_V_per_m2": 10.3, "asymmetry": 0.14, "isotope": "17O", "quadrupole_coupling_size_MHz": 6.39, "highest_NQR_line_MHz": 1.91}, "O9": {"Vzz_1e21_V_per_m2": -11.4, "asymmetry": 0.93, "isotope": "17O", "quadrupole_coupling_size_MHz": 7.09, "highest_NQR_line_MHz": 1.9}, "O10": {"Vzz_1e21_V_per_m2": 10.0, "asymmetry": 0.67, "isotope": "17O", "quadrupole_coupling_size_MHz": 6.2, "highest_NQR_line_MHz": 1.73}, "O11": {"Vzz_1e21_V_per_m2": 14.8, "asymmetry": 0.19, "isotope": "17O", "quadrupole_coupling_size_MHz": 9.18, "highest_NQR_line_MHz": 2.73}, "O12": {"Vzz_1e21_V_per_m2": 10.0, "asymmetry": 0.15, "isotope": "17O", "quadrupole_coupling_size_MHz": 6.2, "highest_NQR_line_MHz": 1.85}, "O13": {"Vzz_1e21_V_per_m2": -11.4, "asymmetry": 0.94, "isotope": "17O", "quadrupole_coupling_size_MHz": 7.08, "highest_NQR_line_MHz": 1.89}, "O14": {"Vzz_1e21_V_per_m2": 10.0, "asymmetry": 0.68, "isotope": "17O", "quadrupole_coupling_size_MHz": 6.19, "highest_NQR_line_MHz": 1.73}, "O15": {"Vzz_1e21_V_per_m2": 10.3, "asymmetry": 0.16, "isotope": "17O", "quadrupole_coupling_size_MHz": 6.36, "highest_NQR_line_MHz": 1.9}, "O16": {"Vzz_1e21_V_per_m2": 14.8, "asymmetry": 0.19, "isotope": "17O", "quadrupole_coupling_size_MHz": 9.19, "highest_NQR_line_MHz": 2.74}, "O17": {"Vzz_1e21_V_per_m2": 9.6, "asymmetry": 0.62, "isotope": "17O", "quadrupole_coupling_size_MHz": 5.94, "highest_NQR_line_MHz": 1.67}, "O18": {"Vzz_1e21_V_per_m2": -11.6, "asymmetry": 0.92, "isotope": "17O", "quadrupole_coupling_size_MHz": 7.16, "highest_NQR_line_MHz": 1.92}, "O19": {"Vzz_1e21_V_per_m2": 10.2, "asymmetry": 0.16, "isotope": "17O", "quadrupole_coupling_size_MHz": 6.34, "highest_NQR_line_MHz": 1.89}, "O20": {"Vzz_1e21_V_per_m2": 14.8, "asymmetry": 0.2, "isotope": "17O", "quadrupole_coupling_size_MHz": 9.17, "highest_NQR_line_MHz": 2.73}, "O21": {"Vzz_1e21_V_per_m2": 9.63, "asymmetry": 0.76, "isotope": "17O", "quadrupole_coupling_size_MHz": 5.96, "highest_NQR_line_MHz": 1.64}, "O22": {"Vzz_1e21_V_per_m2": 9.57, "asymmetry": 0.62, "isotope": "17O", "quadrupole_coupling_size_MHz": 5.92, "highest_NQR_line_MHz": 1.67}, "O23": {"Vzz_1e21_V_per_m2": 10.3, "asymmetry": 0.15, "isotope": "17O", "quadrupole_coupling_size_MHz": 6.35, "highest_NQR_line_MHz": 1.9}, "O24": {"Vzz_1e21_V_per_m2": 10.3, "asymmetry": 0.16, "isotope": "17O", "quadrupole_coupling_size_MHz": 6.36, "highest_NQR_line_MHz": 1.9}}}, "ground_state": {"method": "r²SCAN+U", "program": "dft", "energy_above_hull_meV_per_atom": 23, "magnetic_order": "ferrimagnetic"}, "notes_on_the_results": {"notes": ["By Löwdin's projections, Sb's p orbital along the axis of Vzz holds 0.55 electrons, and the two across it 0.56 each on average. These counts move charge from anions to cations, so they compare only between sites with like neighbours, and to about 0.03 electron. In our tests an imbalance of under 0.2 electron followed the gradient poorly.", "Where the asymmetry is near 1, Vzz's sign and axis say little.", "The remaining notes are on the crystal's structure and ground state.", "The crystal's structure is within 0.1 Å of space group R3.", "The crystal's relaxation began in space group R3 with 36 atoms in the primitive cell, and didn't keep that symmetry.", "The electrons with a U may settle in several states, and this is the lowest that a search found in this cell."]}, "run_times": {"this_property": ["r²SCAN+U single point with electric field gradients (36 atoms, 90 k-points, spin-polarised): 1.8 min on 16 vCPUs (AMD EPYC).", "r²SCAN+U single point (36 atoms, 90 k-points, spin-polarised): 2.3 min on 16 vCPUs (AMD EPYC).", "Together these used 66 vCPU-minutes."]}}